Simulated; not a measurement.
{"formula": "HgS", "space_group": "Pm-3n", "property": "electric field gradients and quadrupole couplings", "method": {"name": "r²SCAN+rVV10", "program": "dft", "known_error": "These runs use's own PAW data, which differ from the ground state's."}, "notes": ["The gradients are for atoms at rest. Vzz is the tensor's principal value of largest size. A coupling is the size of eQVzz/h, for the isotope's tabulated quadrupole moment Q (Stone, IAEA, INDC(NDS)-0833, 2021).", "Spin–orbit coupling is left out, which can move the gradients at and beside Hg. In our tests it moved some heavy elements' by next to nothing, and Bi's in Bi₂Se₃ by over half.", "We haven't compared a gradient at Hg with measurement, so the known error doesn't cover it."], "caution": "The crystal's structure or ground state is in some doubt; see the notes after the results.", "values": {"sites": {"Hg": {"Vzz_1e21_V_per_m2": -14.4, "asymmetry": 0.0, "Vzz_axis": "along ⟨100⟩", "isotope": "201Hg", "quadrupole_coupling_size_MHz": 135, "highest_NQR_line_MHz": 67.5}, "S": {"Vzz_1e21_V_per_m2": 2.99, "asymmetry": 0.0, "isotope": "33S", "quadrupole_coupling_size_MHz": 5.02, "highest_NQR_line_MHz": 2.51}}}, "structure": {"cell": {"a": 7.26}, "sites": [["Hg", "6c", 0.25, 0, 0.5], ["S", "6d", 0.25, 0.5, 0]], "relaxed_in": "r²SCAN+rVV10", "starting_structure": "a calculated one from the Alexandria database"}, "ground_state": {"method": "r²SCAN+rVV10", "program": "dft", "energy_above_hull_meV_per_atom": 168, "magnetic_order": "none"}, "notes_on_the_results": {"notes": ["Among the atoms of Hg, Vzz lies along 3 different directions.", "The remaining notes are on the crystal's structure and ground state.", "The crystal lies 168 meV per atom above another structure of this formula, a measured one (COD 9012082) in space group P3_221.", "In r²SCAN+rVV10, a gap as narrow as this crystal's is often half the real one, or less."]}, "run_times": {"this_property": ["r²SCAN+rVV10 single point with electric field gradients (12 atoms, 500 k-points): 23 s on 4 vCPUs (Intel Xeon).", "r²SCAN+rVV10 single point with electric field gradients on a coarser k-mesh as a check (12 atoms, 256 k-points): 23 s on 4 vCPUs (Intel Xeon).", "Together these used 3.1 vCPU-minutes."]}}